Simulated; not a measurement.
{"formula": "Mg2In2S5", "space_group": "P-3m1", "property": "band gap under pressure", "method": {"name": "r²SCAN+rVV10, from cells of slightly less and more volume with the shape and atoms relaxed, at 0 K", "program": "dft", "known_error": "In our tests of r²SCAN on nine mostly stiff crystals without moments, the gap's dE/d ln V was on average 1.0 eV from the measured one and its dE/dP 7 meV per GPa, though a soft crystal's error per GPa can be many times that."}, "notes": ["Its molecules, chains or layers are only weakly bound to one another, so the modulus, and any slope per GPa, is rough.", "The remaining notes are on the crystal's structure and ground state.", "The gap in r²SCAN+rVV10 is typically 20 to 30% too narrow, by our tests."], "values": {"gap_slope_with_pressure_meV_per_GPa": 55.6, "gap_slope_with_log_volume_eV": -2.3, "least_direct_gap_slope_with_log_volume_eV": -2.3, "hydrostatic_bulk_modulus_GPa": 41.3}, "structure": {"cell": {"a": 3.844, "c": 15.646}, "sites": [["Mg", "2d", "1/3", "2/3", 0.0952], ["In", "2d", "1/3", "2/3", 0.6711], ["S", "1a", 0, 0, 0], ["S", "2d", "1/3", "2/3", 0.4025], ["S", "2d", "1/3", "2/3", 0.8229]], "relaxed_in": "r²SCAN+rVV10", "starting_structure": "a calculated one, made by putting other elements into a structure from the Materials Project or the Crystallography Open Database and relaxing it with the learned potential PET-OMat"}, "ground_state": {"method": "r²SCAN+rVV10", "program": "dft", "energy_above_hull_meV_per_atom": 41, "band_gap_eV": 1.64, "magnetic_order": "none"}, "notes_on_the_results": {"notes": ["With 2% less and more volume (steps of 0.02 in ln V), and the shape and atoms relaxed, the pressure changes by +0.94 and −0.72 GPa, which is a bulk modulus of 41.3 GPa. Each 1% of volume changes a by 0.23% and c by 0.54%.", "The r²SCAN+rVV10 gap changes by +51 meV when squeezed and by −41 meV when stretched, so dE/d ln V is −2.30 eV and dE/dP is 55.6 meV per GPa.", "The gap stays direct, so the least direct gap has nearly the same slope."]}, "run_times": {"this_property": ["r²SCAN+rVV10 relaxation in a fixed cell, 7 runs (9 atoms, 225 k-points): from 4 s (1 step) to 11 s (3 steps) on 16 vCPUs, summing to 46 s.", "r²SCAN+rVV10 single point with band energies, 3 runs (9 atoms, 72 k-points, bands at 33 k-points): 6 to 14 s each on 4 vCPUs (Intel Xeon), summing to 34 s.", "Together these used 15 vCPU-minutes."]}}